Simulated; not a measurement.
{"formula": "Bi3SbTe6", "space_group": "R-3m", "property": "a dopant's or impurity's charge states, levels and formation energy", "of": {"defect": "interstitial O"}, "series": ["Guests between the atoms in Bi3SbTe6 (R-3m)", "O between the atoms in different crystals"], "results": {"r²SCAN+rVV10": {"method": {"name": "r²SCAN+rVV10 supercell at one k-point, searched from several starting structures in PBEsol, corrected for its size, and set against HSE06's band edges, with the energies of the states that are stable or nearly so from a larger supercell of 120 atoms at four k-points", "program": "VASP 6.6.1 for the supercells and the alignment of the band edges, and our DFT code for the host's permittivities, gap in HSE06 and competing phases, with our own scripts for the search, the relaxations and the size correction", "known_error": "As it's run here, against 10 measured levels of interstitials (all in Si or Ge), this method was 0.08 eV off on average, or 7% of the gap (18% at worst), where guessing mid-gap is 27% off. Any that it didn't find in the gap (2) count as at its edge. That passed our mark. For impurities of all sorts it missed our pass mark in Ge, since it lacked over a fifth of the levels and it often mistook the change from one guest to another: 29 levels were 24% of the gap off on average, and mostly too high. The tests of the method as it's run here weren't blind: the calculation, and our rules for which values count, were refined after results on those cases had been seen, though nothing was fitted to them. Formation energies were checked only for 8 interstitial 3d metals in Si, and were 0.43 eV (16%) from measured ones on average, and mostly too low.", "formation_energies": "They are VASP's, all raised by 0.12 eV, which is our DFT code's difference from it on single points at a charge of 0, each with its own elements. That is because VASP's PAW files here are lighter."}, "values": {"host_band_gap_in_HSE06_eV": 0.7, "stable_charges": [0, -2], "transition_levels": [{"charges": "0/-2", "above_valence_band_eV": 0.45, "below_conduction_band_eV": 0.25}], "formation_energy_with_fermi_level_at_valence_band_top_eV": {"+2": 2.05, "+1": 1.75, "0": 1.45, "-1": 2.27, "-2": 2.34, "-3": 3.53}, "formation_energy_with_fermi_level_in_mid_gap_eV": 1.45, "growth_for_these_energies": {"favours_the_defect": "most", "chemical_potentials_from_elements_at_0_K_eV": {"O": -2.2}, "in_equilibrium_with": ["elemental Te", "solid Sb₂Te₃ from the Materials Project", "solid Sb₂O₃ from the Materials Project"]}}, "bader_charges": {"method": "Bader's partition of r²SCAN+rVV10's density in our DFT code, on VASP's structures and spins, in units of e. They are usually much smaller than formal charges.", "by_the_cell's_charge": {"0": {"guest": -1.23, "nearest_neighbours": [{"element": "Sb", "count": 1, "mean_charge": 1.03, "in_the_perfect_crystal": 0.58}, {"element": "Te", "count": 1, "mean_charge": 0.33, "in_the_perfect_crystal": -0.39}]}, "−2": {"guest": -1.25, "nearest_neighbours": [{"element": "Bi", "count": 2, "mean_charge": 0.96, "in_the_perfect_crystal": 0.75}, {"element": "Sb", "count": 1, "mean_charge": 0.92, "in_the_perfect_crystal": 0.58}]}}}, "second_code": {"method": "Our DFT code repeated the stable states in r²SCAN+rVV10 as single points on VASP's structures and spins, with its own PAW files and its own energies of the elements. It then searched each for a lower electronic state, with the spin free and the atoms held. The structures, the band edges, any change in a larger supercell and any hydrogen-like estimate are taken from the first calculation, so those aren't checked.", "levels_above_valence_band": {"(0/−2)": {"VASP_eV": 0.45, "dft_eV": 0.45, "difference_as_percent_of_the_gap": 0.1}}, "formation_energy_from_the_elements_in_mid_gap": {"VASP_eV": -0.86, "dft_eV": -0.75, "difference_as_percent": 13.4}, "search_by_charge": {"0": "It found no state more than 0.05 eV lower.", "−2": "It found no state more than 0.05 eV lower."}}}, "HSE06": {"method": {"name": "HSE06 supercell at one k-point, with the atoms relaxed from where r²SCAN+rVV10 left them after a search in PBEsol, and corrected for its size, with r²SCAN+rVV10's changes of energy in a larger supercell of 120 atoms at four k-points", "program": "Our DFT code, after the semilocal runs in VASP 6.6.1, with our own scripts for the search, the relaxations and the size correction", "known_error": "As it's run here, against 9 measured levels of interstitials (all in Si or Ge), this method was 0.13 eV off on average, or 12% of the gap (28% at worst), where guessing mid-gap is 26% off. Any that it didn't find in the gap (2) count as at its edge. That missed our pass mark, since it lacked over a fifth of the levels. It gave no value for 1 more. For impurities of all sorts it missed our pass mark in Ge, since it lacked over a fifth of the levels and it often mistook the change from one guest to another: 30 levels were 24% of the gap off on average, and mostly too high. The tests of the method as it's run here weren't blind: the calculation, and our rules for which values count, were refined after results on those cases had been seen, though nothing was fitted to them."}, "values": {"host_band_gap_eV": 0.72, "stable_charges": [0, -2], "transition_levels": [{"charges": "0/-2", "above_valence_band_eV": 0.52, "below_conduction_band_eV": 0.2}]}}, "DD-RSH-CAM": {"method": {"name": "DD-RSH-CAM supercell at one k-point, with the atoms relaxed from where r²SCAN+rVV10 left them after a search in PBEsol, and corrected for its size, with r²SCAN+rVV10's changes of energy in a larger supercell of 120 atoms at four k-points", "program": "Our DFT code, after the semilocal runs in VASP 6.6.1, with our own scripts for the search, the relaxations and the size correction", "known_error": "As it's run here, against 9 measured levels of interstitials (all in Si or Ge), this method was 0.23 eV off on average, or 20% of the gap (54% at worst), and mostly too high, where guessing mid-gap is 26% off. Any that it didn't find in the gap (2) count as at its edge. That missed our pass mark, since it lacked over a fifth of the levels. It gave no value for 1 more. For impurities of all sorts it missed our pass mark in Ge, since it lacked over a fifth of the levels and it often mistook the change from one guest to another: 30 levels were 23% of the gap off on average, and mostly too high. The tests of the method as it's run here weren't blind: the calculation, and our rules for which values count, were refined after results on those cases had been seen, though nothing was fitted to them."}, "values": {"host_band_gap_eV": 0.56, "stable_charges": [0, -2], "transition_levels": [{"charges": "0/-2", "above_valence_band_eV": 0.41, "below_conduction_band_eV": 0.15}]}}}, "formation_energy_from_the_elements_in_mid_gap": {"about": "The guest comes from its element at 0 K, and any atom that it replaces returns to its own, so no compound limits their chemical potentials. The Fermi level is in the middle of HSE06's gap, and each method has its own lowest charge there. The elements have r²SCAN's structures and magnetic orders in each method, but for weak moments and moves worth under 0.05 eV, and any change that r²SCAN found in a larger supercell is added in each. Unless it's noted otherwise, the r²SCAN and rev-vdW-DF2 values are VASP's, shifted by our DFT code's difference from it on single points in r²SCAN. The HSE06 value comes from the same code and supercells as its levels, with no dispersion forces. The rev-vdW-DF2 value comes from single points in VASP on r²SCAN's structures and spins, at each charge within 0.5 eV of the lowest in r²SCAN. HSE06's and rev-vdW-DF2's formation energies haven't been checked against measurements.", "r²SCAN+rVV10": {"program": "VASP, shifted towards our DFT code", "charge": 0, "energy_eV": -0.75}, "HSE06": {"program": "our DFT code", "charge": 0, "energy_eV": -0.46, "by_charge_with_fermi_level_at_valence_band_top_eV": {"0": -0.46, "−2": 0.58}}, "rev-vdW-DF2": {"program": "VASP, shifted towards our DFT code", "charge": 0, "energy_eV": -0.78}, "agreement": {"on_the_sign": "they agree", "spread_eV": 0.32, "spread_as_percent_of_the_mean_size": 48}}, "explaining_quantities": {"about": "These are for the first supercell, and the charges that came out stable, except those whose energy is only an estimate. Each functional relaxes from the last one's structure, and stops once it's predicted to gain under 8 meV more (16 in r²SCAN, after its first step), so distances may be a few hundredths of an Å off its own minimum, or still the last one's. One k-point can split bonds that should be equal, by as much as 6% for a soft centre in a narrow gap, and so a splitting of that size doesn't show a real distortion. A guest's move off its site may be false too. Orbitals are Kohn–Sham ones at the supercell's one k-point, which misses the band edges, and count from that functional's own valence-band top with no correction for the cell's charge, so they aren't transition levels. The nearest atoms needn't all be bonded.", "host_band_edges_on_r²SCAN+rVV10's_structure_with_the_mean_potentials_aligned": {"r²SCAN+rVV10": {"valence_band_top_eV": 0.0, "conduction_band_bottom_eV": 0.53}, "HSE06": {"valence_band_top_eV": -0.16, "conduction_band_bottom_eV": 0.54}}, "host_static_permittivity_in_r²SCAN_principal_values": [25.4, 127.7, 127.7], "r²SCAN+rVV10": {"moments_and_shares": "within VASP's atomic spheres", "by_charge": {"0": {"nearest_atoms_Å": {"Sb": [2.0], "Te": [2.04, 3.36], "Bi": [2.8]}, "largest_move_of_a_host_atom_Å": 0.69, "the_cell's_moment_μB": 0, "highest_filled_orbital": {"eV": -0.34, "percent_on_the_guest": 2}, "lowest_empty_orbital": {"eV": 0.74, "percent_on_the_guest": 5}}, "-2": {"nearest_atoms_Å": {"Sb": [2.07], "Bi": [2.31, 2.31], "Te": [3.03]}, "largest_move_of_a_host_atom_Å": 0.61, "the_cell's_moment_μB": 0, "highest_filled_orbital": {"eV": -0.37, "percent_on_the_guest": 1}, "lowest_empty_orbital": {"eV": 0.97, "percent_on_the_guest": 0}}}}, "HSE06": {"moments_and_shares": "Hirshfeld's and Voronoi's, in our DFT code", "by_charge": {"0": {"nearest_atoms_Å": {"Sb": [2.0], "Te": [2.0, 3.37], "Bi": [2.83]}, "largest_move_of_a_host_atom_Å": 0.69, "the_cell's_moment_μB": 0, "highest_filled_orbital": {"eV": -0.32, "percent_on_the_guest": 2}, "lowest_empty_orbital": {"eV": 1.09, "percent_on_the_guest": 5}}, "-2": {"nearest_atoms_Å": {"Sb": [2.06], "Bi": [2.3, 2.3], "Te": [3.02]}, "largest_move_of_a_host_atom_Å": 0.63, "the_cell's_moment_μB": 0, "highest_filled_orbital": {"eV": -0.35, "percent_on_the_guest": 1}, "lowest_empty_orbital": {"eV": 1.22, "percent_on_the_guest": 1}}}}, "DD-RSH-CAM": {"moments_and_shares": "Hirshfeld's and Voronoi's, in our DFT code", "by_charge": {"0": {"nearest_atoms_Å": {"Sb": [1.96], "Te": [1.98, 3.38], "Bi": [2.87]}, "largest_move_of_a_host_atom_Å": 0.64, "the_cell's_moment_μB": 0, "highest_filled_orbital": {"eV": -0.37, "percent_on_the_guest": 1}, "lowest_empty_orbital": {"eV": 0.88, "percent_on_the_guest": 5}}, "-2": {"nearest_atoms_Å": {"Sb": [2.04], "Bi": [2.28, 2.28], "Te": [3.04]}, "largest_move_of_a_host_atom_Å": 0.64, "the_cell's_moment_μB": 0, "highest_filled_orbital": {"eV": -0.4, "percent_on_the_guest": 1}, "lowest_empty_orbital": {"eV": 1.05, "percent_on_the_guest": 1}}}}}, "structure": {"host": {"relaxed_in": "r²SCAN+rVV10", "relaxed_by": "our DFT code", "cell": {"a": 8.738, "c": 31.27}, "sites": [["Bi", "18h", 0.1658, 0.8342, 0.7317], ["Sb", "6c", 0, 0, 0.3973], ["Te", "3a", 0, 0, 0], ["Te", "6c", 0, 0, 0.2124], ["Te", "9e", 0.5, 0, 0], ["Te", "18h", 0.162, 0.838, 0.5479]], "starting_structure": "an ordered model of a disordered alloy, made by putting other elements into a structure from the Materials Project or the Crystallography Open Database and relaxing it with the learned potential PET-OMat"}, "defect_in_r²SCAN+rVV10": {"supercell_vectors_Å": [[-4.369, -2.523, -10.423], [8.738, 5.045, -10.423], [0.0, -15.135, 0.0]], "the_16_nearest_atoms_from_the_guest_by_charge_Å": {"0": [["Sb", 0.44, 1.77, -0.83], ["Te", 0.54, -1.32, 1.45], ["Bi", -1.64, -2.19, -0.6], ["Te", -1.73, 0.39, -2.86], ["Te", -1.65, 2.94, 0.98], ["Bi", 2.71, -2.22, -0.57], ["Te", 2.67, 0.4, -2.72], ["Te", 2.59, 2.83, 0.97], ["Te", -3.85, -0.89, 1.1], ["Te", -1.61, 0.41, 3.85], ["Bi", -3.85, 1.59, -0.69], ["Te", 0.53, -3.37, -2.73], ["Te", 2.68, 0.44, 3.91], ["Bi", 0.52, -0.83, -4.78], ["Te", 4.91, -0.87, 1.08], ["Bi", 4.84, 1.61, -0.73]], "-2": [["Sb", 1.76, 1.01, -0.43], ["Bi", -1.97, 1.11, -0.48], ["Bi", -0.02, -2.26, -0.48], ["Te", 0.03, 2.8, 1.15], ["Te", 2.44, -1.38, 1.15], ["Te", -2.41, -1.39, 1.24], ["Te", 0.03, 0.02, -3.08], ["Te", 0.05, 0.02, 3.84], ["Te", -4.27, 0.0, -2.76], ["Te", -2.13, -3.71, -2.76], ["Te", 2.19, -3.69, -2.77], ["Te", -2.1, 3.74, -2.77], ["Te", 4.35, 2.51, 1.0], ["Bi", -4.4, -2.54, -0.74], ["Te", -4.4, 2.5, 0.97], ["Te", -0.04, -5.06, 0.97]]}}}, "notes": {"on all the methods": ["Charges from +2 to −4 were calculated, in a supercell of 60 atoms whose images lie 11.6 Å apart. There, at one mean-value k-point, away from Γ, VASP relaxed 206 defect structures with PBEsol, and then, with r²SCAN+rVV10, the best at each charge that the defect held. A relaxation stops, often at its first step in the second functional, once it is predicted to gain under 4 meV more in the first or 8 meV in the second (16 after its first step), and that gain is counted. One that runs out of steps may have up to 50 meV left. The size correction (after Kumagai and Oba) uses a static permittivity of 25 to 128 by axis. Of the structures in PBEsol, 132 began from random places, at charges of +2, +1, 0, −1, −2 and −3, and 48 of these came to no usable end. An earlier best structure at each such charge was also relaxed further in PBEsol, towards a tolerance of 0.2 meV. Where PBEsol left other forms near the best there, the lowest few were relaxed in r²SCAN+rVV10 too. Last, 15 in PBEsol began from the best structure of a nearby charge. That stage, with its finds carried to nearby charges, lowered the first supercell's own state by 0.16 eV at +2.", "That near the conduction-band bottom, and at so high a charge, (0/−2) may not lie in the gap at all, given the error of the correction for the cell's size.", "Only its likeliest places and some random ones were calculated, so a lower one may have been missed.", "A guest that takes a host atom's site, and leaves that atom between the others, can count as this defect too, but the search often misses such forms. The values aren't compared with those of the two as separate defects, which may cost less.", "Only the nearest neighbours are listed, so longer bonds may be left out.", "Every value leaves out spin–orbit coupling, which in r²SCAN+rVV10 narrows the host's gap by 0.46 eV (84%).", "The host was relaxed with its symmetry kept. On a coarser k-mesh that both codes took, VASP's gap with the supercell's PAW files differs from our DFT code's in HSE06 by −0.063 eV (−9.0%), and in DD-RSH-CAM by −0.051 eV (−9.0%). The conduction-band bottom is set by our DFT code's gap, so depths below it from VASP's cells would change by as much against VASP's own.", "DD-RSH-CAM's share of exact exchange comes from the electronic permittivity in r²SCAN, and wasn't made self-consistent. Fitted to the screening in the random-phase approximation on r²SCAN's bands, its inverse range is 1.16 Å⁻¹.", "Spin–orbit coupling closes the host's gap in r²SCAN, or nearly does, and may invert its bands, so that gap's change may understate how far the edges move.", "The search can still miss a lower structure. In 91 settled defects of a random sample, twelve further random starting structures at each charge that they held lowered the least energy at some Fermi level by over 0.1 eV in 11, in r²SCAN's first supercell. The median of those falls was 0.4 eV (17% of the gap), and the largest 1.9 eV. Counting unstable charges too, 27 of 424 states fell by over 0.1 eV. This record's search had one more round than was tested there, and how often that still misses a structure wasn't measured.", "At a charge of +2, the search's last stage replaced its earlier state, for a gain of under 0.5 eV. That earlier state could still be the lower in a larger supercell or a hybrid.", "To scale any error here, 0.1 eV is 14% of this crystal's gap in HSE06. The tests and other runs of ours that the methods' notes cite mostly used earlier builds of the programs."], "on r²SCAN+rVV10": ["Aligned by the mean electrostatic potential, HSE06's valence-band top lies 0.16 eV below r²SCAN+rVV10's, and its conduction-band bottom level with r²SCAN+rVV10's, whose gap is 0.53 eV with the supercell's settings. Unless it is said below, a deep level stays put while those edges move, so its depth changes by that edge's shift.", "With r²SCAN+rVV10, VASP also relaxed the states that are stable or nearly so in a larger supercell, of 120 atoms whose images lie 16.9 Å apart, and corrected them likewise. That changed their energies by −0.12 eV at 0, −0.05 eV at −1 and −0.02 eV at −2. In that cell they and the perfect crystal were last relaxed with four k-points in place of one, which by itself changed their energies by up to 0.09 eV, except that a state with a trapped or a widely spread carrier kept one, and takes that change from a state without it. The results include those changes, while the structures are the first cell's. Any other charge takes the change of the nearest one that was repeated. Counting from the valence-band top, the first cell alone gave (0/−2) at 0.39 eV. A still larger cell might move the formation energy by up to as much again, either way.", "The level (0/−2) takes more than one electron at once (negative U), and there the charge −1 lies 0.38 eV higher. No positive state was found to be stable in the gap (though the crossing (+1/0) lies only 0.30 eV inside the valence band).", "At a charge of −2, it has 1 Sb at 2.07 Å and 2 Bi at 2.31 Å. At a charge of 0, it has 1 Sb at 2.00 Å and 1 Te at 2.04 Å.", "At a charge of +2 it or the atoms near it can rearrange, but the best such structure that was found misses being stable by 0.61 eV where it comes nearest: it has 1 Te at 2.03 Å and 2 Bi at 2.37 to 2.43 Å, and one Te atom has moved 0.9 Å away from it.", "These energies put the crystal 1 meV per atom above its competing phases of other formulas, which is within the functional's error, so it is taken as level with them, which narrows the chemical potentials' range or fixes them. From its element at 0 K, whatever else that would form, it costs 2.20 eV less.", "O₂ is taken as no richer than at 1000 K and 1 bar, and all else is at 0 K.", "At a charge of +1, −3 and −4, where it isn't stable, the last carriers may be the band's own, which only so small a cell holds near the defect.", "The chemical potentials rest on energies at 0 K in r²SCAN+rVV10, by our DFT code, of the elements, the host and any competing phases, each relaxed within its symmetry and searched for lower magnetic states in small cells. Those phases were picked from lists of known and predicted crystals by earlier calculations and learned potentials' estimates, so one may have been missed. Unmeasured cells that seem to be only the host with a little of the guest weren't counted."], "on HSE06": ["Our DFT code then relaxed the perfect cell and seven of the defect's structures in HSE06, on the same lattice but without dispersion forces. The perfect cell's atoms moved by up to 0.04 Å, which gained 0.05 eV, and the defect's structures were given the same moves beforehand. The valence-band top and the gap of 0.72 eV are HSE06's by our DFT code for the crystal's own cell, whose atoms were relaxed likewise, but on a k-mesh and with its symmetry kept. That widened the gap by 0.02 eV.", "At each structure's end our DFT code searched for a lower electronic state, with the net spin free. The atoms were held in that search, so it can miss a state that is lower only once they have moved. For the states that count it found none more than 0.03 eV lower.", "With r²SCAN+rVV10, VASP also relaxed the states that are stable or nearly so in a larger supercell, of 120 atoms whose images lie 16.9 Å apart, and corrected them likewise. That changed their energies by −0.12 eV at 0, −0.05 eV at −1 and −0.02 eV at −2. In that cell they and the perfect crystal were last relaxed with four k-points in place of one, which by itself changed their energies by up to 0.09 eV, except that a state with a trapped or a widely spread carrier kept one, and takes that change from a state without it. HSE06 wasn't run in that cell, and its energies at those charges are given the same changes. Any other charge takes the change of the nearest one that was repeated.", "As the Fermi level rises through the gap, the defect's charge goes from 0 to −2. (0/−2) lies 0.52 eV above the valence-band top and 0.20 eV below the conduction-band bottom. It takes more than one electron at once (negative U), and there the charge −1 lies 0.43 eV higher. No positive state was found to be stable in the gap (though the crossing (+1/0) lies only 0.21 eV inside the valence band).", "Counting from the valence-band top, the study from r²SCAN+rVV10's energies, in HSE06's gap of 0.70 eV on r²SCAN's structure, has (0/−2) at 0.45 eV.", "At a charge of −2, it has 1 Sb at 2.06 Å and 2 Bi at 2.30 Å. At a charge of 0, it has 1 Sb at 2.00 Å and 1 Te at 2.00 Å.", "At a charge of +2 it can rearrange, but the best such structure that was found misses being stable by 0.38 eV where it comes nearest: it has 1 Te at 2.00 Å and 1 Bi at 2.41 Å, and one Te atom has moved 1.0 Å away from it.", "The defect's own relaxation in HSE06 gained 0.06 eV at +2, 0.02 eV at +1, 0.02 eV at 0, 0.02 eV at −1, 0.02 eV at −2, 0.03 eV at −3 and 0.05 eV at −4."], "on DD-RSH-CAM": ["Our DFT code then relaxed the perfect cell and seven of the defect's structures in DD-RSH-CAM, on the same lattice but without dispersion forces. The perfect cell's atoms moved by up to 0.02 Å, which gained 0.01 eV, and the defect's structures were given the same moves beforehand. The valence-band top and the gap of 0.56 eV are DD-RSH-CAM's by our DFT code for the crystal's own cell, whose atoms were relaxed likewise, but on a k-mesh and with its symmetry kept. That hardly changed the gap. DD-RSH-CAM's share of exact exchange falls from 100% at short range to 4% at long range, which is the inverse of the crystal's electronic permittivity, and is half way between at 0.4 Å.", "At each structure's end our DFT code searched for a lower electronic state, with the net spin free. The atoms were held in that search, so it can miss a state that is lower only once they have moved. For the states that count it found none more than 0.03 eV lower.", "With r²SCAN+rVV10, VASP also relaxed the states that are stable or nearly so in a larger supercell, of 120 atoms whose images lie 16.9 Å apart, and corrected them likewise. That changed their energies by −0.12 eV at 0, −0.05 eV at −1 and −0.02 eV at −2. In that cell they and the perfect crystal were last relaxed with four k-points in place of one, which by itself changed their energies by up to 0.09 eV, except that a state with a trapped or a widely spread carrier kept one, and takes that change from a state without it. DD-RSH-CAM wasn't run in that cell, and its energies at those charges are given the same changes. Any other charge takes the change of the nearest one that was repeated.", "As the Fermi level rises through the gap, the defect's charge goes from 0 to −2. (0/−2) lies 0.41 eV above the valence-band top and 0.15 eV below the conduction-band bottom. It takes more than one electron at once (negative U), and there the charge −1 lies 0.40 eV higher. No positive state was found to be stable in the gap (though the crossing (+1/0) lies only 0.28 eV inside the valence band).", "Counting from the valence-band top, the study from r²SCAN+rVV10's energies, in HSE06's gap of 0.7 eV, has (0/−2) at 0.45 eV. That puts (0/−2) 0.25 eV below HSE06's conduction-band bottom.", "At a charge of −2, it has 1 Sb at 2.04 Å and 2 Bi at 2.28 Å. At a charge of 0, it has 1 Sb at 1.96 Å and 1 Te at 1.98 Å.", "At a charge of +2 it can rearrange, but the best such structure that was found misses being stable by 0.62 eV where it comes nearest: it has 1 Te at 1.99 Å and 2 Bi at 2.37 to 2.42 Å, and one Te atom has moved 0.9 Å away from it.", "The defect's own relaxation in DD-RSH-CAM gained 0.03 eV at +2, 0.04 eV at +1, 0.04 eV at 0, 0.04 eV at −1, 0.04 eV at −2, 0.04 eV at −3 and 0.04 eV at −4."]}, "run_times": ["HSE06 single point, with a search for lower states, in our DFT code (60 atoms): 933 s on 8 vCPUs (AMD EPYC).", "HSE06 relaxation, with a search for lower states, in our DFT code, 8 runs (60 to 61 atoms): 1,253 to 2,536 s each on 8 vCPUs (AMD EPYC, Intel Xeon).", "HSE06 band edges of the host in our DFT code, 2 runs (20 atoms): 53 to 81 s each on 16 vCPUs (AMD EPYC).", "HSE06 relaxation of the host's own cell in our DFT code (20 atoms): 63 s on 8 vCPUs (AMD EPYC).", "DD-RSH-CAM single point, with a search for lower states, in our DFT code (60 atoms): 1,123 s on 8 vCPUs (AMD EPYC).", "DD-RSH-CAM relaxation, with a search for lower states, in our DFT code, 8 runs (60 to 61 atoms): 1,441 to 5,693 s each on 8 vCPUs (AMD EPYC, Intel Xeon).", "DD-RSH-CAM band edges of the host in our DFT code, 2 runs (20 atoms): 98 to 122 s each on 16 vCPUs (AMD EPYC).", "DD-RSH-CAM relaxation of the host's own cell in our DFT code (20 atoms): 223 s on 8 vCPUs (Intel Xeon).", "HSE06 single point of a reference in our DFT code (2 atoms): 10 s on 8 vCPUs (AMD EPYC).", "r²SCAN+rVV10 single point, with a search for lower states, in our DFT code, 3 runs (60 to 61 atoms): 123 to 192 s each on 8 vCPUs (AMD EPYC, Intel Xeon).", "r²SCAN+rVV10 single point of a reference in our DFT code (2 atoms): 19 s on 8 vCPUs (AMD EPYC)."]}